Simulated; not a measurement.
{"formula": "Y2AgAu3Ga4", "space_group": "P-4m2", "property": "electric field gradients and quadrupole couplings", "method": {"name": "r²SCAN", "program": "dft", "known_error": "These runs use's own PAW data, which differ from the ground state's."}, "notes": ["The gradients are for atoms at rest. Vzz is the tensor's principal value of largest size. A coupling is the size of eQVzz/h, for the isotope's tabulated quadrupole moment Q (Stone, IAEA, INDC(NDS)-0833, 2021). A site's number counts its element's sites in the structure's order.", "Spin–orbit coupling is left out, which can move the gradients at and beside Au. In our tests it moved some heavy elements' by next to nothing, and Bi's in Bi₂Se₃ by over half."], "caution": "Some of these results are doubtful; see the notes after them.", "values": {"sites": {"Y": {"Vzz_1e21_V_per_m2": 3.74, "asymmetry": 0.08}, "Ag": {"Vzz_1e21_V_per_m2": -1.3, "asymmetry": 0.0}, "Au1": {"Vzz_1e21_V_per_m2": -6.82, "asymmetry": 0.0, "Vzz_axis": "along c", "isotope": "197Au", "quadrupole_coupling_size_MHz": 90.3, "highest_NQR_line_MHz": 45.1}, "Au2": {"Vzz_1e21_V_per_m2": 0.87, "asymmetry": 0.74, "Vzz_axis": "along c (towards a neighbouring Ga)", "isotope": "197Au", "quadrupole_coupling_size_MHz": 11.4, "highest_NQR_line_MHz": 6.22}, "Ga1": {"Vzz_1e21_V_per_m2": -2.76, "asymmetry": 0.0, "isotope": "69Ga", "quadrupole_coupling_size_MHz": 11.4, "highest_NQR_line_MHz": 5.71}, "Ga2": {"Vzz_1e21_V_per_m2": -2.8, "asymmetry": 0.0, "isotope": "69Ga", "quadrupole_coupling_size_MHz": 11.6, "highest_NQR_line_MHz": 5.79}, "Ga3": {"Vzz_1e21_V_per_m2": 0.78, "asymmetry": 0.28, "isotope": "69Ga", "quadrupole_coupling_size_MHz": 3.23, "highest_NQR_line_MHz": 1.64}}}, "structure": {"cell": {"a": 4.252, "c": 10.808}, "sites": [["Y", "2g", 0, 0.5, 0.2488], ["Ag", "1a", 0, 0, 0], ["Au", "1b", 0.5, 0.5, 0], ["Au", "2g", 0, 0.5, 0.6351], ["Ga", "1c", 0.5, 0.5, 0.5], ["Ga", "1d", 0, 0, 0.5], ["Ga", "2g", 0, 0.5, 0.8632]], "relaxed_in": "r²SCAN", "starting_structure": "a calculated one from the Alexandria database"}, "ground_state": {"method": "r²SCAN", "program": "dft", "energy_above_hull_meV_per_atom": 19, "magnetic_order": "none"}, "notes_on_the_results": {"notes": ["At Au2, a coarser mesh of k-points changes the gradient by 11%.", "By Löwdin's projections in the DFT code, Au1's d orbitals hold 9.59 electrons, and dxy + dx²−y² − (dxz + dyz)/2 − dz² is +0.02, with z along the axis of Vzz; Au2's d orbitals hold 9.52 electrons, and dxy + dx²−y² − (dxz + dyz)/2 − dz² is 0.00, with z along the axis of Vzz. These counts move charge from anions to cations, so they compare only between sites with like neighbours, and to about 0.03 electron. A positive imbalance makes Vzz more positive, but uneven p orbitals, which aren't counted, often outweigh it.", "The gradient at Au1 and Au2 is less sure than the known error says. Those of linear gold(I) were 11 to 38% too small, and those of square-planar gold(III) up to 1.9 mm/s off, most of all where the measured one is near zero.", "At Y, Ag, Ga1, Ga2 and Ga3, a coarser mesh of k-points may change the gradient by up to a quarter, or by 0.04 × 10²¹ V/m² where it is small."]}, "run_times": {"this_property": ["r²SCAN single point with electric field gradients (10 atoms, 1,960 k-points): 3.0 min on 4 vCPUs (Intel Xeon).", "r²SCAN single point with electric field gradients on a coarser k-mesh as a check (10 atoms, 968 k-points): 51 s on 4 vCPUs (Intel Xeon).", "r²SCAN single point (10 atoms, 432 k-points): 40 s on 4 vCPUs (AMD EPYC).", "Together these used 18 vCPU-minutes."]}}